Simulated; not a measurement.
{"formula": "Sc2MgIn", "space_group": "Cmcm", "property": "relaxed structure and formation energy", "method": {"name": "r²SCAN", "program": "our DFT code", "known_error": "On alloys and other crystals with few anions or none in our tests, it missed measured formation enthalpies by 0.05 eV per atom and volumes by 1.5% on average. Its competing phases and elements may have used any of our builds. Put on one zero, their energies agreed within 0.13 meV per atom in nine of ten, but about one magnetic run in fifty ended in another state."}, "notes": ["The hull is built from a list of measured and predicted phases of these elements, in the same method. Most of those were relaxed by a learned potential and then loosely by DFT, which in a few left the potential's cell as it was.", "In our tests the cohesive energies of 22 transition metals missed by 0.4 eV per atom on average, and a compound carries its elements' errors in proportion.", "The states at the Fermi level are averaged over about 0.1 eV.", "The formation energy is relative to hcp Sc (ferromagnetic in r²SCAN, unlike the real metal; the moments lower that metal by about 40 meV per Sc atom), hcp Mg and tetragonal In."], "caution": "Some of these results are doubtful; see the notes after them.", "structure": {"cell": {"a": 6.696, "b": 10.475, "c": 5.117}, "sites": [["Sc", "8g", 0.2443, 0.104, 0.25], ["Mg", "4c", 0, 0.36, 0.25], ["In", "4c", 0, 0.8455, 0.25]], "relaxed_in": "r²SCAN", "before_relaxation": {"source": "a calculated one from the Open Quantum Materials Database", "space_group": "Cmcm", "cell": {"a": 6.582, "b": 10.575, "c": 5.124}, "sites": [["Sc", "8g", 0.246, 0.0995, 0.25], ["Mg", "4c", 0, 0.3541, 0.25], ["In", "4c", 0, 0.8424, 0.25]]}}, "values": {"formation_energy_eV_per_atom": -0.362, "energy_above_hull_meV_per_atom": 0, "cohesive_energy_eV_per_atom": 3.4, "band_gap_eV": 0.0, "states_at_fermi_level_per_eV_per_atom": 0.59, "unenhanced_sommerfeld_coefficient_mJ_per_K2_per_mol_of_atoms": 1.38, "density_g_per_cm3": 4.24, "volume_Å3_per_atom": 22.43, "magnetic_order": "antiferromagnetic", "kind_of_order_is_decided_in_this_method": true, "net_moment_μB_per_formula_unit": 0.0, "dimensions_of_bonding": 3, "is_polar": false, "nearest_neighbours_Å": {"Sc–In": 3.05, "Sc–Mg": 3.08}, "neighbours": {"Sc": "4 In (1 at 3.05, 2 at 3.08 and 1 at 3.16 Å), 4 Mg (1 at 3.08, 2 at 3.10 and 1 at 3.14 Å) and 4 Sc (1 at 3.27, 2 at 3.36 and 1 at 3.42 Å) [anticuboctahedron]", "Mg": "8 Sc (2 at 3.08, 4 at 3.10 and 2 at 3.14 Å) and 4 In (2 at 3.34 and 2 at 3.35 Å) [anticuboctahedron]", "In": "8 Sc (2 at 3.05, 4 at 3.08 and 2 at 3.16 Å) and 4 Mg (2 at 3.34 and 2 at 3.35 Å) [anticuboctahedron]"}, "shortest_distances_of_other_pairs_Å": {"Mg–Mg": 3.89}, "lowest_mixture_of_other_formulas": [{"formula": "Sc2In", "space_group": "P6_3/mmc", "share_of_atoms": 0.75, "formation_energy_eV_per_atom": -0.477, "structure_is_from": "the Materials Project"}, {"formula": "Mg", "share_of_atoms": 0.25}], "energy_above_that_mixture_meV_per_atom": -4}, "notes_on_the_results": {"notes": ["DFT reaches this structure both by itself and after a learned potential has taken the relaxation's first steps. No distortion of lower symmetry was looked for, except any that an order of spins or orbitals brings, so the crystal may be unstable against one.", "An estimate puts this formula's other structure higher. It rests on a stored DFT result in VASP's r²SCAN, shifted by a fit to the scale of our DFT code's r²SCAN. Only the shift depends on a structure that a learned potential relaxed.", "DFT often gives a metal weak moments that the real one lacks, so this one's may not be real.", "In its magnetic order, a distortion strains the crystal by up to 0.7% and shifts atoms by up to 0.02 Å, which is averaged out in the structure that is given."]}, "run_times": {"relaxation_and_ground_state": ["The learned potential PET-MAD, first guess at the structure, which DFT may not use (8 atoms): 11 s on 4 vCPUs (Intel Xeon).", "Our DFT code, r²SCAN single point, 8 runs (8 atoms): from 8 s (192 k-points, light settings) to 91 s (192 k-points, spin-polarised, light settings) on 4 vCPUs (AMD EPYC), summing to 5.0 min.", "Our DFT code, r²SCAN single point, 12 runs (spin-polarised): from 10 s (16 atoms, 96 k-points, light settings) to 37 s (16 atoms, 256 k-points) on 16 vCPUs (AMD EPYC), summing to 3.3 min.", "Our DFT code, r²SCAN relaxation, 4 runs (spin-polarised): from 14 s (8 atoms, 96 k-points, 4 steps) to 58 s (16 atoms, 256 k-points, 5 steps) on 16 vCPUs (AMD EPYC), summing to 2.1 min.", "Our DFT code, r²SCAN single point with band energies (16 atoms, 256 k-points, bands at 198 k-points, spin-polarised): 43 s on 16 vCPUs (AMD EPYC).", "Together these used 2.0 vCPU-hours."]}}